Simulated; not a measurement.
{"formula": "BaNiCu", "space_group": "P2_1/m", "property": "electric field gradients and quadrupole couplings", "method": {"name": "r²SCAN+rVV10", "program": "our DFT code", "known_error": "In our tests on 74 crystals, none a known magnet or with a U, 83 quadrupole couplings lay typically 10% from the measured ones, but small ones can be far off, and in four salts with nearly degenerate d orbitals Fe's Mössbauer splittings were mostly 1.6 to 3 times too large."}, "notes": ["The gradients are for atoms at rest. Vzz is the tensor's principal value of largest size. A coupling is the size of eQVzz/h, for the isotope's tabulated quadrupole moment Q (Stone, IAEA, INDC(NDS)-0833, 2021).", "The gradient at Ni is less sure than the known error says. In our repeats of gradients over 0.3 × 10²¹ V/m² that passed our other checks, our DFT code's and VASP's sizes differed by over a quarter at 17 of 48 sites of Ni and 12 of 44 of Ir, against 4% of all others.", "The gradients are those of the magnetic state, whose order, uneven filling of the orbitals or slight distortion can give a site a gradient or an asymmetry that the structure's symmetry forbids. Where it makes a site's atoms differ, the largest is given. An NQR line leaves out the hyperfine field of that order, which would split it."], "caution": "Some of these results are doubtful; see the notes after them.", "values": {"sites": {"Ba": {"Vzz_1e21_V_per_m2": -8.13, "asymmetry": 0.79, "isotope": "137Ba", "quadrupole_coupling_size_MHz": 46.4, "highest_NQR_line_MHz": 25.5}, "Ni": {"Vzz_1e21_V_per_m2": 3.09, "asymmetry": 0.71, "isotope": "61Ni", "quadrupole_coupling_size_MHz": 12.1, "highest_NQR_line_MHz": 6.54}, "Cu": {"Vzz_1e21_V_per_m2": 4.62, "asymmetry": 0.34, "Vzz_axis": "at 89° to its shortest bond (to Ni)", "isotope": "63Cu", "quadrupole_coupling_size_MHz": 24.6, "highest_NQR_line_MHz": 12.5}}}, "structure": {"cell": {"a": 4.625, "b": 4.089, "c": 8.96, "beta": 93.55}, "sites": [["Ba", "2e", 0.2311, 0.25, 0.2774], ["Ni", "2e", 0.8742, 0.25, 0.9966], ["Cu", "2e", 0.3706, 0.25, 0.9434]], "relaxed_in": "r²SCAN+rVV10", "starting_structure": "a calculated one from the Alexandria database"}, "ground_state": {"method": "r²SCAN+rVV10", "program": "our DFT code", "energy_above_hull_meV_per_atom": 70, "magnetic_order": "antiferromagnetic"}, "notes_on_the_results": {"notes": ["By Löwdin's projections, Cu's d orbitals hold 9.75 electrons, and dxy + dx²−y² − (dxz + dyz)/2 − dz² is −0.04, with z along the axis of Vzz. These counts move charge from anions to cations, so they compare only between sites with like neighbours, and to about 0.03 electron. A positive imbalance makes Vzz more positive, but uneven p orbitals, which aren't counted, often outweigh it.", "At Ba and Ni, a coarser mesh of k-points may change the gradient by up to a quarter, or by 0.04 × 10²¹ V/m² where it is small.", "The remaining notes are on the crystal's structure and ground state.", "DFT often gives a metal weak moments that the real one lacks, so this one's may not be real."]}, "run_times": {"this_property": ["Our DFT code, r²SCAN+rVV10 single point with electric field gradients, 2 runs (12 atoms, spin-polarised): 3.1 min (252 k-points) and 36 min (560 k-points) on 16 vCPUs (AMD EPYC).", "Our DFT code, r²SCAN+rVV10 single point (12 atoms, 256 k-points, spin-polarised): 8.1 min on 16 vCPUs (AMD EPYC).", "Together these used 12 vCPU-hours."]}}